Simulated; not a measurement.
{"formula": "VO2", "space_group": "P2_1/c", "property": "core-level shift in X-ray photoemission", "of": {"line": "O 1s", "reference": "IrO₂, in space group 136"}, "method": {"name": "r²SCAN without a U or spin–orbit coupling, with a core electron lifted to the Fermi level on one atom in a supercell of 72 atoms, and the valence electrons relaxed (ΔSCF). Our own script subtracts the reference crystal's result", "program": "VASP 6.6.1", "known_error": "Our only tests on magnets were ten lines of Fe, Co, Ni, NiO, Co₃Sn₂S₂, CuBi₂O₄ and VN (to which r²SCAN gives moments), of which divalent Cu's lay 1.5 eV below the measured one, and the others from 0.7 below to 0.4 above, while in ionic oxides without moments most lines were about 1 eV too high."}, "notes": ["The spins were started in the crystal's ferromagnetic order, but without its U. The reference, IrO₂, is calculated with no moments allowed, so any shift includes what the moments themselves do.", "The sites of O are numbered as the structure lists them, and a value without a site is the mean over its atoms.", "A positive shift is a higher binding energy than the reference's. The initial-state part is from the level's depth in the ground state, and the screening part is positive where the hole is screened less well than in the reference. Satellites, vibrations and surfaces are left out.", "The level's depth is from the crystal's own cell, and the screening part from two runs of the supercell with the same settings, with the hole and without. There the hole's atom is a species of its own, and the others may have softer PAW files.", "The reference was calculated at its measured structure.", "The remaining notes are on the crystal's structure and ground state.", "A real form can lie above another if it is made at high pressure or temperature. DFT can also misrank two forms, as r²SCAN puts rutile above anatase, and hcp Co above bcc.", "r²SCAN+U can choose the wrong magnetic order, or give one to a crystal that really has none.", "A U can give moments to a compound with one d electron that really has none, as it does the metal SrVO₃, and VO₂, whose ions really pair."], "caution": "Some of these results are doubtful; see the notes after them.", "structure": {"cell": {"a": 5.362, "b": 4.457, "c": 5.35, "beta": 111.94}, "sites": [["V", "4e", 0.2482, 0.01, 0.2364], ["O", "4e", 0.1021, 0.7019, 0.4053], ["O", "4e", 0.4017, 0.2005, 0.6085]], "relaxed_in": "r²SCAN+U (U = 1 eV on V)", "starting_structure": "a measured one from the Crystallography Open Database"}, "values": {"binding_energy_from_the_fermi_level_eV": 528.88, "binding_energy_shift_eV": -1.12, "initial_state_part_eV": -1.42, "screening_part_eV": 0.3, "binding_energy_from_the_fermi_level_by_site_eV": {"O1": 528.85, "O2": 528.91}, "binding_energy_shift_by_site_eV": {"O1": -1.15, "O2": -1.09}, "initial_state_part_by_site_eV": {"O1": -1.47, "O2": -1.36}, "screening_part_by_site_eV": {"O1": 0.32, "O2": 0.27}, "counted_from": "the Fermi level", "reference_counted_from": "the Fermi level"}, "ground_state": {"method": "r²SCAN+U", "program": "our DFT code", "energy_above_hull_meV_per_atom": 9, "magnetic_order": "ferromagnetic", "kind_of_order_is_decided_in_this_method": false}, "notes_on_the_results": {"notes": ["A magnetic oxide or halide that has no gap here may be a false metal, whose orbitals can rearrange throughout the supercell once the hole lowers the symmetry, and so make the hole too cheap. A cell of 24 atoms gives the same cost within 0.1 eV, which shows no sign of such a rearrangement. It doesn't tell whether the real crystal has a gap.", "Its ground state has a gap, but any that it has in VASP's r²SCAN is too narrow to be told from none on this mesh, so it is treated as a metal.", "The remaining notes are on the crystal's structure and ground state.", "The crystal lies 9 meV per atom above another structure of this formula, one from our own calculations in space group P2_1/c too but with its atoms arranged differently.", "The magnetic order is undecided, since the lowest states are too close to rank with confidence.", "The gap depends on the order: in r²SCAN+U and on the same k-points, another state, with opposed spins and no net moment, has a gap that is 0.41 eV wider."]}, "run_times": {"this_property": ["VASP, r²SCAN ground state with its core levels, 2 runs: 61 s (6 atoms, 1,408 k-points) and 29 min (12 atoms, 392 k-points, spin-polarised) on 16 vCPUs.", "VASP, r²SCAN ΔSCF core-level binding energy from a ground state and a core-hole run, 5 runs: from 10 min (24 atoms, 96 k-points, spin-polarised) to 1.7 h (72 atoms, 36 k-points, spin-polarised) on 16 vCPUs, summing to 3.8 h.", "Together these used 68 vCPU-hours.", "Its runs, timed or not, include those on its reference."]}}